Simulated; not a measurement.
{"formula": "Li4Ba2InSb3", "space_group": "P-4m2", "property": "relaxed structure and formation energy", "method": {"name": "r²SCAN+rVV10", "program": "dft"}, "notes": ["A learned potential took the relaxation's first steps, and DFT finished it. No distortion of lower symmetry was looked for, except any that an order of spins or orbitals brings, so the crystal may be unstable against one.", "The values with spin–orbit coupling rest on a further run, with no atom moved and the spins started along c. All the others leave it out.", "The hull is built from a list of measured and predicted phases of these elements, in the same method. Most of those were relaxed by a learned potential and then loosely by DFT, which in a few left the potential's cell as it was.", "The states at the Fermi level are averaged over about 0.1 eV.", "A label such as Li1 counts that element's sites, in the structure's order.", "The formation energy is relative to bcc Li, bcc Ba, fcc In and rhombohedral Sb.", "Our list of phases has no other structure of this formula, so none was compared."], "caution": "Some of these results are doubtful; see the notes after them.", "values": {"formation_energy_eV_per_atom": -0.852, "energy_above_hull_meV_per_atom": 71, "cohesive_energy_eV_per_atom": 3.05, "band_gap_eV": 0.0, "states_at_fermi_level_per_eV_per_atom": 0.32, "unenhanced_sommerfeld_coefficient_mJ_per_K2_per_mol_of_atoms": 0.75, "density_g_per_cm3": 4.92, "volume_Å3_per_atom": 26.43, "magnetic_order": "ferromagnetic", "kind_of_order_is_decided_in_this_method": false, "net_moment_μB_per_formula_unit": 0.83, "formation_energy_with_spin_orbit_eV_per_atom": -0.856, "band_gap_with_spin_orbit_eV": 0.0, "states_at_fermi_level_with_spin_orbit_per_eV_per_atom": 0.33, "dimensions_of_bonding": 3, "is_polar": false, "nearest_neighbours_Å": {"Li–Sb": 2.7, "Li–In": 2.86, "Ba–Sb": 3.57}, "neighbours": {"Li1 and Li2": "4 Sb at 2.84 Å, 4 Li at 3.37 Å and 4 Ba at 3.63 Å", "Li3": "3 Sb (1 at 2.70 and 2 at 2.86 Å), 2 In at 2.86 Å and 4 Ba at 3.69 Å", "Ba": "6 Sb (4 at 3.57 and 2 at 3.90 Å), 8 Li (4 at 3.63 and 4 at 3.69 Å) and 2 In at 3.90 Å [1 more Sb at 4.28 Å]", "In": "4 Li at 2.86 Å, 4 Sb at 3.37 Å and 4 Ba at 3.90 Å [distorted cuboctahedron]", "Sb1": "4 Li at 2.86 Å, 4 In at 3.37 Å and 4 Ba at 3.90 Å [distorted cuboctahedron]", "Sb2": "5 Li (1 at 2.70 and 4 at 2.84 Å) and 4 Ba at 3.57 Å [1 more Ba at 4.28 Å]"}, "lowest_mixture_of_other_formulas": [{"formula": "Li4BaSb2", "space_group": "R-3m", "share_of_atoms": 0.438, "formation_energy_eV_per_atom": -0.921, "structure_is_from": "OQMD"}, {"formula": "Li4Ba3Sb4", "space_group": "Immm", "share_of_atoms": 0.344, "formation_energy_eV_per_atom": -1.072, "structure_is_from": "the Materials Project"}, {"formula": "LiBaInSb2", "space_group": "I-4m2", "share_of_atoms": 0.125, "formation_energy_eV_per_atom": -0.83, "structure_is_by_analogy": true}, {"formula": "BaIn4", "space_group": "I4/mmm", "share_of_atoms": 0.094, "formation_energy_eV_per_atom": -0.516, "structure_is_from": "the Materials Project"}], "energy_above_that_mixture_meV_per_atom": 71}, "structure": {"cell": {"a": 4.761, "c": 11.66}, "sites": [["Li", "1a", 0, 0, 0], ["Li", "1b", 0.5, 0.5, 0], ["Li", "2g", 0, 0.5, 0.3635], ["Ba", "2g", 0, 0.5, 0.7652], ["In", "1c", 0.5, 0.5, 0.5], ["Sb", "1d", 0, 0, 0.5], ["Sb", "2g", 0, 0.5, 0.1324]], "relaxed_in": "r²SCAN+rVV10", "before_relaxation": {"source": "a calculated one from the Alexandria database", "space_group": "P-4m2", "cell": {"a": 4.817, "c": 11.664}, "sites": [["Li", "1a", 0, 0, 0], ["Li", "1b", 0.5, 0.5, 0], ["Li", "2g", 0, 0.5, 0.3659], ["Ba", "2g", 0, 0.5, 0.7642], ["In", "1c", 0.5, 0.5, 0.5], ["Sb", "1d", 0, 0, 0.5], ["Sb", "2g", 0, 0.5, 0.132]]}}, "notes_on_the_results": {"notes": ["The magnetic order is undecided, since no order with opposed spins was tried. DFT often gives a metal weak moments that the real one lacks, so this one's may not be real."], "on_the_method": {"known_error": "On compounds with a large volume per atom in our tests, it missed measured formation enthalpies by 0.06 eV per atom and volumes by 1.7% on average. Its competing phases and elements may have used any of our builds. Put on one zero, their energies agreed within 0.13 meV per atom in nine of ten, but about one magnetic run in fifty ended in another state."}}, "run_times": {"relaxation_and_ground_state": ["The learned potential PET-MAD, first guess at the structure, which DFT may not use (10 atoms): 12 s on 4 vCPUs (AMD EPYC).", "r²SCAN+rVV10 single point, 5 runs (10 atoms): from 12 s (128 k-points, light settings) to 49 s (128 k-points, spin-polarised, light settings) on 4 vCPUs (Intel Xeon), summing to 2.6 min.", "r²SCAN+rVV10 single point (10 atoms, 384 k-points, spin-polarised): 37 s on 16 vCPUs (Intel Xeon).", "r²SCAN+rVV10 relaxation, 3 runs (10 atoms, 5 steps): from 14 s (144 k-points) to 35 s (384 k-points) on 16 vCPUs (Intel Xeon), summing to 69 s.", "r²SCAN+rVV10 single point with band energies (10 atoms, 384 k-points, bands at 104 k-points, spin-polarised): 30 s on 16 vCPUs (Intel Xeon).", "r²SCAN+rVV10 single point with density of states (10 atoms, 72 k-points, 576-point k-mesh for the density of states, spin-polarised): 15 s on 16 vCPUs (Intel Xeon).", "r²SCAN+rVV10+SOC single point with density of states (10 atoms, 72 k-points, 576-point k-mesh for the density of states): 36 s on 16 vCPUs (Intel Xeon).", "Together these used 61 vCPU-minutes."]}}